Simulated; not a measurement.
{"formula": "Cu2BeGeS4", "space_group": "I-42m", "property": "effective masses", "method": {"name": "r²SCAN without spin–orbit coupling or phonons, as the bare bands' conductivity masses, averaged over each edge's carriers at 300 K", "program": "The DFT code and BoltzTraP2 26.3.1"}, "notes": ["A carrier's mass is the harmonic mean over directions.", "The distance to the next band is the least at one k-point, among the states within 0.1 eV of the edge.", "Spin–orbit coupling splits a degenerate valence top, and can make the holes' density-of-states mass lighter.", "Coordinates of k are in the reciprocal axes of the conventional cell.", "The remaining notes are on the crystal's structure and ground state.", "r²SCAN puts Cu's and Ag's filled d levels too high, so such a compound's gap is typically 0.6 to 1.1 eV too narrow, and can close."], "caution": "Some of these results are doubtful; see the notes after them.", "values": {"electron_mass_mₑ": 0.47, "electron_masses_by_direction_mₑ": {"in the ab plane": 0.37, "along c": 1.1}, "electron_density_of_states_mass_mₑ": 0.79, "effective_density_of_conduction_states_at_300_K_per_cm3": 1.8e+19, "conduction_bottom_at": "zone-boundary point k = (0.5, 0.5, 0)", "distance_to_the_next_conduction_band_eV": 1.13, "hole_mass_mₑ": 0.74, "hole_masses_by_direction_mₑ": {"in the ab plane": 0.75, "along c": 0.72}, "hole_density_of_states_mass_mₑ": 1.5, "effective_density_of_valence_states_at_300_K_per_cm3": 4.8e+19, "valence_top_at": "Γ", "distance_to_the_next_valence_band_eV": 0.0}, "structure": {"cell": {"a": 5.072, "c": 10.664}, "sites": [["Cu", "4d", 0, 0.5, 0.25], ["Be", "2a", 0, 0, 0], ["Ge", "2b", 0, 0, 0.5], ["S", "8i", 0.2399, 0.2399, 0.1198]], "relaxed_in": "r²SCAN", "starting_structure": "a calculated one, made by putting other elements into a structure from the Materials Project or the Crystallography Open Database and relaxing it with the learned potential PET-OMat"}, "ground_state": {"method": "r²SCAN", "program": "dft", "energy_above_hull_meV_per_atom": 26, "magnetic_order": "none"}, "notes_on_the_results": {"notes": ["Two bands meet at the valence top.", "The gap of these bands, 0.69 eV, is well under HSE06's with spin–orbit coupling, 1.52, so their edges may be other states than the real ones, or have other shapes."], "on_the_method": {"known_error": "These bands' gap is far from HSE06's, which our tests don't cover, and a light band's mass can then be off by a factor of two or more."}}, "run_times": {"this_property": ["r²SCAN single point with band energies, 3 runs (8 atoms, 144 k-points): from 11 s (bands at 48 k-points) to 23 s (bands at 176 k-points) on 4 vCPUs (AMD EPYC), summing to 55 s.", "r²SCAN single point with band energies, 3 runs (8 atoms, 144 k-points): from 10 s (bands at 320 k-points) to 11 s (bands at 250 k-points) on 16 vCPUs, summing to 31 s.", "BoltzTraP2, band interpolation and Boltzmann transport (8 atoms, 3 bands, 633 irreducible k-points): 20 s on 4 vCPUs (AMD EPYC).", "Together these used 13 vCPU-minutes."]}}